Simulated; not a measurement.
{"step": "TaI5* + AlCl2* → TaI4* + AlCl2I*", "face": "Al₃Ta(110)", "about": "Part of a network of reactions for the thermal atomic layer deposition of Al3Ta on itself. The slab was cut from the crystal at rev-vdW-DF2's lattice (a = 3.846, c = 8.550 Å), and is 8.1 Å thick, with its lowest 57% of atoms held and Al outermost. In rev-vdW-DF2 it had the lowest surface energy of 23 endings of 9 low-index faces that aren't polar, each in its smallest cell, at chemical potentials midway between those of the film's equilibria with its two neighbouring solids. In rev-vdW-DF2's tests of this slab with Cl, CO and an adatom, a finer k-mesh than the energies' moved an energy of adsorption by up to 0.01 eV (0.7%), a wider cell (where the site was the same) by 0.01 eV (0.6%), and more held layers by 0.04 eV (2.3%), where the percentages are of those energies' mean size.", "method": "Plane-wave PAW DFT in our DFT code. rev-vdW-DF2 made the structures and vibrations, from starts that learned potentials proposed, and r²SCAN+rVV10, optB88-vdW and RPBE are single points on those structures. optB88-vdW is close kin to rev-vdW-DF2, so their agreement shows little, and RPBE has no dispersion, so it binds large fragments too weakly. A star marks what is adsorbed. Each fragment is alone in its cell on a clean face, where a film that grows is crowded and rough. Energies are electronic, with no zero-point energy unless they say so. The slab is Al66Ta18, with its lowest 48 atoms held, in a cell of 1.40 nm² by 25 Å, with a dipole correction. Its k-mesh is 2×2 shifted for structures and 3×3 for energies, which are extrapolated from a Gaussian smearing of 0.2 eV. Each energy had a search for lower electronic states. rev-vdW-DF2's also tested for a magnet, and the other methods have spin only where it found one. Wavenumbers are with the slab held still, so by the reduced mass the stretch of a bond to one of its atoms is too low, by up to about half where that atom is much the lighter. Reactants and products are each at their lowest found, and apart, from runs that aren't among those timed here. For a metal complex that any cycle doses, a whole silane, H2, O2, O3 and N2O, that is only among the forms in which it lands from the gas. Atoms count as bonded within 1.22 times the sum of their covalent radii plus 0.1 Å, and hollows of different stacking aren't told apart.", "search": "The learned potential PET-MAD began 18 scans and 40 guesses with the bonds half made, and refined the lowest, which it also tried at 24 other places. Another learned potential climbed from 32 copies of the lowest tops. DFT tried 2 of the lowest paths, and a lower one may exist. Moves between sites and conformers are taken to be faster than the step. One calculator jumped between all these structures, which is the likely cause of any warning on its trajectory's energy.", "known_errors": ["Against 15 barriers of small molecules on Ru, Rh, Ir and NiAl, derived from measurements (three are those of functionals that match molecular beams, one of them RPBE), the mean absolute error was 0.41 eV (46% of the mean size) in rev-vdW-DF2, 0.50 (55%) in r²SCAN+rVV10, 0.35 (39%) in optB88-vdW and 0.16 (18%) in RPBE. On average rev-vdW-DF2 put the 7 from the gas 0.56 eV (77%) too low, the 5 splittings on the surface 0.29 eV (31%) too low and the 3 recombinations 0.28 eV (22%) too high. In rev-vdW-DF2, 29 differences between them of over 0.2 eV (0.87 on average) were 58% off, and 86% had the right sign. So rev-vdW-DF2 missed our pass mark (0.2 eV and 25%, with differences under 50% off and 85% right in sign). RPBE met it. Trends between faces are barely tested. No measured case had a halogen, a precursor or a large ligand, or was on Mo or a silicide.", "In all 26 whole reactions that were checked against tabulated enthalpies (of metal halides, carbonyls and RuO₄), all four methods put the way from the gaseous precursor to the film too far uphill, by a mean 1.6 to 1.9 eV a molecule (47% to 57% of the mean size). Their spread doesn't show this error, and how it's shared among the steps is unknown.", "A random 162 steps were searched again on PET-MAD alone, about three times as hard and from another seed. In rev-vdW-DF2 its top was over 0.1 eV lower (about 14% of a typical barrier) in 24, and that much higher in 11. Only 10 of the lower ones were converged saddles that lead to the products, and those were at most 0.5 eV lower.", "As a test of the program alone, VASP made r²SCAN+rVV10 single points on the same structures for 1099 steps of smaller fragments without spin. Its barriers differed from our DFT code's by a mean 0.004 eV (0.6% of their mean size), and by at most 0.03."], "outcome": "The top is a saddle that was converged on DFT's forces, with a negative curvature along its mode. DFT relaxations from its two sides gave the structures before and after it. Those could stop at 0.05 eV/Å, so either may be a shelf and no true minimum.", "top_above_the_reactants_eV": {"rev-vdW-DF2": -0.16, "r²SCAN+rVV10": -0.11, "optB88-vdW": -0.15, "RPBE": 0.09, "range": "0.25 eV, 196% of their mean size (0.05 eV without RPBE)"}, "reaction_energy_eV": {"rev-vdW-DF2": -1.7, "r²SCAN+rVV10": -1.62, "optB88-vdW": -1.67, "RPBE": -1.56, "range": "0.14 eV, 9% of their mean size (0.08 eV without RPBE)", "signs": "agree"}, "rates": {"about": "By transition-state theory, at kT/h over the highest in free energy of the top and the two sides, with no tunnelling, diffusion or count of equivalent paths. Where two fragments meet, a constant is per site, and is to be multiplied by both coverages. The adsorbate's atoms vibrate harmonically on a rigid slab, with imaginary modes and those under 50 cm⁻¹ raised to that, which understates the entropy of what is loosely bound.", "°C": [200, 300, 400], "forward": {"rev-vdW-DF2_zero_point_change_to_the_top_eV": 0.0, "rev-vdW-DF2_prefactor_over_the_top_at_300_°C_per_s": "9.9e+11", "log10_rate_constant_per_s": {"rev-vdW-DF2": [13.0, 13.1, 13.1], "r²SCAN+rVV10": [13.0, 13.0, 12.8], "optB88-vdW": [13.0, 13.1, 13.1], "RPBE": [11.0, 11.2, 11.3], "range": [2.0, 1.9, 1.8], "range_without_RPBE": [0.0, 0.1, 0.3]}}, "backward": {"rev-vdW-DF2_zero_point_change_to_the_top_eV": -0.01, "rev-vdW-DF2_prefactor_over_the_top_at_300_°C_per_s": "2.6e+12", "log10_rate_constant_per_s": {"rev-vdW-DF2": [-4.7, -1.5, 0.8], "r²SCAN+rVV10": [-3.8, -0.8, 1.1], "optB88-vdW": [-4.4, -1.2, 1.1], "RPBE": [-5.1, -2.0, 0.1], "range": [1.3, 1.2, 1.0], "range_without_RPBE": [0.9, 0.7, 0.3]}}}, "in_rev-vdW-DF2": {"apart": {"TaI5*": "Ta to 3 Al and 1 Ta; I to 2 Al (×2); I to 1 Al (×2)", "AlCl2*": "Al to 4 Al and 1 Ta; Cl to 1 Al", "AlCl2I*": "Al to 4 Al and 1 Ta; Cl to 1 Al (×2)", "TaI4*": "Ta to 4 Al and 1 Ta; I to 2 Al (×2); I to 1 Al (×2)"}, "along_the_path": {"before": {"eV_against_the_top_on_the_structures_mesh": -0.06, "parting_Ta1–I5_Å": 2.97, "forming_I5–Al7_Å": 3.54, "bonded": "Ta to 3 Al and 1 Ta; I to 2 Al (×2); I to 1 Al (×2); Al to 4 Al and 1 Ta; Cl to 1 Al"}, "top": {"eV_against_the_top_on_the_structures_mesh": 0.0, "parting_Ta1–I5_Å": 3.31, "forming_I5–Al7_Å": 3.0, "bonded": "Ta to 4 Al and 1 Ta; I to 2 Al (×2); I to 1 Al (×2); Al to 4 Al and 1 Ta; Cl to 1 Al"}, "after": {"eV_against_the_top_on_the_structures_mesh": -1.18, "parting_Ta1–I5_Å": 6.38, "forming_I5–Al7_Å": 2.72, "bonded": "Ta to 5 Al and 1 Ta; I to 1 Al (×4); I to 2 Al; Al to 3 Al and 1 Ta; Cl to 1 Al"}}, "at_the_top": {"bonds_to_the_slab_Å": {"Ta1–Al(s)": [2.7, 3.02, 3.32, 3.41], "Ta1–Ta(s)": [2.97], "I3–Al(s)": [2.73, 3.13], "I4–Al(s)": [2.65], "I5–Al(s)": [2.7], "I6–Al(s)": [2.8, 2.81], "Al7–Ta(s)": [2.69], "Al7–Al(s)": [2.96, 2.97, 2.98, 2.99], "Cl8–Al(s)": [2.44]}, "own_bonds_Å": {"Ta1–I2": 3.01, "Ta1–I3": 2.97, "Ta1–I4": 2.9, "Ta1–I5": 3.31, "Ta1–I6": 3.0, "I5–Al7": 3.0, "Al7–Cl8": 2.3, "Al7–Cl9": 2.16}, "bader_charge_e": -2.48, "bader_charges_e": {"Ta1": 0.67, "I2": -0.47, "I3": -0.56, "I4": -0.58, "I5": -0.64, "I6": -0.6, "Al7": 1.37, "Cl8": -0.86, "Cl9": -0.81}, "work_function_eV": {"clean": 4.01, "with_it": 5.05}, "d_band_centre_of_the_bonded_atoms_when_clean_eV": 0.47, "largest_move_of_a_slab_atom_Å": 0.19, "wavenumbers_cm-1": "45i 19 24 31 34 47 50 62 63 73 77 79 81 89 103 106 112 117 119 121 122 139 160 172 203 343 455", "structure_Å": "Ta1 0.00 0.00 1.71; I2 0.06 -0.25 4.71; I3 2.39 1.51 2.61; I4 -1.96 1.89 2.73; I5 -2.38 -2.07 2.74; I6 1.91 -2.19 2.45; Al7 -3.58 -4.51 1.47; Cl8 -2.19 -6.06 2.45; Cl9 -5.27 -4.43 2.81; Ta(s) -0.75 -0.23 -1.15; Al(s) 1.98 -0.19 -1.06; Al(s) 0.56 -2.43 0.01; Al(s) -2.17 1.93 0.09; Al(s) 0.61 2.08 0.10; Al(s) 3.35 1.94 0.09; Al(s) -2.16 -2.33 0.06; Al(s) 3.32 -2.37 0.03; Ta(s) -3.53 -4.50 -1.22; Al(s) -2.10 -6.68 0.09; Al(s) -4.92 -2.31 -0.07; Al(s) -4.93 -6.68 -0.06"}}, "notes": ["In rev-vdW-DF2, r²SCAN+rVV10, optB88-vdW the top lies below the reactants or the products, so the barrier is only the rise to the higher of those."], "notes_on_the_results": {"doubts": ["The minimum just before the top, with the reactants side by side, lies 0.13 eV below them apart, so the barrier from there is that much higher."]}, "run_times": ["a search for a fragment's poses with the learned potential PET-MAD (90 atoms): 703 s on 16 vCPUs (Intel Xeon).", "a search for a step's saddles with the learned potential PET-MAD (93 atoms): 1,112 s on 16 vCPUs (AMD EPYC).", "rev-vdW-DF2 search for a saddle and its ends in our DFT code, with the learned potential PET-MAD choosing the steps (93 atoms): 1,504 s on 16 vCPUs (Intel Xeon).", "rev-vdW-DF2 relaxation of a slab in our DFT code (84 atoms): 35 s on 16 vCPUs (AMD EPYC).", "rev-vdW-DF2 single point on a slab in our DFT code, with a search for lower electronic states, 3 runs (84 to 93 atoms): 18 to 358 s each on 16 vCPUs (AMD EPYC).", "r²SCAN+rVV10 single point on a slab in our DFT code, with a search for lower electronic states, 2 runs (84 to 93 atoms): 126 to 563 s each on 16 vCPUs (AMD EPYC, Intel Xeon).", "optB88-vdW single point on a slab in our DFT code, with a search for lower electronic states, 2 runs (84 to 93 atoms): 29 to 137 s each on 16 vCPUs (AMD EPYC, Intel Xeon).", "RPBE single point on a slab in our DFT code, with a search for lower electronic states, 2 runs (84 to 93 atoms): 28 to 165 s each on 16 vCPUs (AMD EPYC, Intel Xeon).", "searches for saddles and their ends with a learned potential, and not DFT (93 atoms): 10 s on one shared H100.", "rev-vdW-DF2 force constants of an adsorbate by finite differences in our DFT code, 2 runs (93 atoms): 367 to 432 s each on 16 vCPUs (AMD EPYC)."]}